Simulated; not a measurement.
{"formula": "Pd(NO3)2", "space_group": "P2_1/c", "property": "barrier to an ion's migration", "of": {"ion": "Pd", "charge": 2, "mechanism": "vacancy", "path": "the easiest"}, "method": {"name": "r²SCAN+rVV10 in a supercell, on paths from nudged elastic bands in the learned potential PET-MAD", "program": "The DFT code, with UPET 0.3.1 and ASE 3.30 for the paths", "known_error": "For doubly charged ions in crystals without moments we have compared only four barriers with measurements, which plain r²SCAN missed by 0.1 to 0.3 eV, three of them too low."}, "notes": ["The barrier is the least energy, above the lowest form of one isolated vacancy, at which the hops that were found join into an endless path. The energy to make the vacancy, its binding to other defects, and zero-point motion are left out.", "The potential's own figures and the size corrections come from structures that the learned potential PET-MAD relaxed and DFT didn't. The potential was trained on r²SCAN, and has no notion of charge.", "Each energy has its own size correction, for the strain between the defect and its periodic copies, which the potential finds in a cell of 288 atoms. By a sum over point charges, the charge's interaction with its copies makes the barrier too high by about 1.3 eV divided by the static permittivity, which wasn't calculated.", "The search follows a limited number of forms and hops, and can miss a lower path.", "Fixed settings of the search for hops, unless a run says otherwise: BFGS relaxes the defect's forms to 0.015 eV/Å or for 150 steps, whichever comes first. Each hop is first relaxed halfway along, in up to 5 of the roomiest ways past the atoms in between. Only hops that may bear on a barrier, and a few more, get a band, by one of those ways. Another way gets one only if its middle lies below that band's top, so a lower way can be missed. A band starts with 5 to 9 images between its ends, and has springs of 1 eV/Å² and the improved tangent. FIRE moves it to 0.3 eV/Å or for 25 steps, and then, with its top image climbing and looser limits for the others, to 0.04 eV/Å or for 80 steps. A band that passes a resting place is split there. A top image that hasn't settled is then moved on its own, by BFGS. A hop is given up if its ends relax to other places, if over 0.12 eV/Å is left on its top image, or if an atom jumps over 2.2 Å between images. In a larger cell BFGS relaxes each form and saddle to 0.01 eV/Å or for 110 steps, with a saddle kept from moving along its unstable mode, or along its band if none is found. It counts as lost there if its fastest atom's distance to one of its 4 nearest neighbours changes by over 0.3 Å. Any band still running 120 minutes into the search is stopped, and so is any relaxation at 180 minutes.", "Fixed settings of the denser bands in PET-MAD: up to 12 hops that still have no saddle, and may decide the easiest path or the barrier that was asked for, get such bands from two starts, and keep the lower. Those have 7 to 35 images between their ends, whatever number the run has set, and springs of 5 eV/Å². FIRE moves them whole for up to 250 steps, and only then do their top images climb, by BFGS. They are given up 220 minutes into the search, and in this potential the search's other two limits on time are 180 minutes longer than usual.", "Fixed settings of DFT's correction of a hop: it takes up to 10 quasi-Newton steps, which start from the potential's force constants and move no atom over 0.2 Å. They end once the next is predicted to change the energy by under 0.02 eV, or 0.06 after the last that is allowed, and that change is added. A saddle whose first forces reach 0.15 eV/Å (rms) is also tested by a step off it, if any step is left.", "The remaining notes are on the crystal's structure and ground state.", "In our tests on compounds of Rh, Ir, Pd, Pt or Au with oxygen or a halogen, the gap in r²SCAN+rVV10 was typically 30 to 50% narrower than HSE06's, which may itself be too wide."], "caution": "Some of these results are doubtful; see the notes after them.", "structure": {"cell": {"a": 4.61, "b": 5.93, "c": 8.138, "beta": 108.53}, "sites": [["Pd", "2a", 0, 0, 0], ["N", "4e", 0.2939, 0.1848, 0.328], ["O", "4e", 0.031, 0.1935, 0.2099], ["O", "4e", 0.3315, 0.1919, 0.9614], ["O", "4e", 0.5015, 0.0684, 0.3171]], "relaxed_in": "r²SCAN+rVV10", "starting_structure": "a calculated one from the Materials Project"}, "values": {"barrier_eV": 1.57, "path_crosses_the_crystal": "along a", "hops_calculated_in_DFT": [{"between": "two Pd sites", "length_Å": 4.61, "direction": "along a", "saddle_above_the_lowest_form_eV": 1.57}], "neighbours_of_the_moving_ion": {"at_the_limiting_saddle": "3 O at 1.96 to 2.12 Å, 2 more O at 2.32 to 2.58 Å and 3 N at 2.64 to 2.92 Å", "nearest_other_atom_there": "O at 2.92 Å", "nearest_O_when_it_is_on_its_lattice_site": "4 at 2.02 Å"}, "size_correction_in_the_barrier_eV": 0.01, "by_the_learned_potential_alone": {"barrier_eV": 1.47, "energies_along_the_limiting_hop_without_size_correction_eV": [0.0, 0.27, 0.54, 0.37, 0.39, 0.7, 0.91, 0.92, 0.88, 0.96, 1.02, 1.13, 1.2, 1.25, 1.45, 1.24, 1.06, 1.08, 1.33, 1.45, 1.22, 1.2, 1.3, 0.83, 0.92, 0.98, 0.89, 0.93, 0.88, 0.5, 0.54, 0.36, 0.36, 0.43, 0.67, 0.19, 0.0], "limiting_hop_bows_by_Å": 0.7}}, "ground_state": {"method": "r²SCAN+rVV10", "program": "dft", "energy_above_hull_meV_per_atom": 0, "magnetic_order": "none"}, "notes_on_the_results": {"notes": ["The supercell has 72 atoms and repeats every 10.1 Å, with the crystal's lattice held. The vacancy is made by removing Pd²⁺, against a uniform background charge, so no polaron goes with it.", "In the potential, and before any correction for the cell's size, the limiting hop has a resting place on the way, 0.40 eV below the saddle.", "The vacancy and the saddle were both started with a spin, and ended with none.", "On the potential's vacancy and saddle, r²SCAN+rVV10 found forces of 0.17 eV/Å (rms). Relaxing them in r²SCAN+rVV10 moved atoms by up to 0.11 Å. That took 1 step for the vacancy and 1 step for the saddle.", "Of 4 candidate hops, the potential has a finished band for 2. With no correction for the cell's size, it has the limiting hop's top at 1.45 eV. The lowest hop that this calculation left to the potential is one of 5.93 Å along b, with its top at 2.42 eV. Those with no finished band include one of 5.89 Å along ⟨211⟩, whose roughly relaxed middle lies at 2.32 eV.", "No barrier is given for all three directions, since with the charge of Pd as a simple ion, the saddle's supercell has no gap left, so either that isn't its charge, a level of the vacancy's own is partly filled, or the supercell is too small.", "For such a defect a potential can be much farther from DFT than for a simple ion in a salt. To the potential this lattice is squeezed, with a mean pressure of 1.5 GPa, which can shift its own values.", "In the supercell the potential has 1.45 eV for the saddle that limits its own easiest path, and on the same structures, with no atom moved, a second potential, PET-OMat, has 1.67 eV."]}, "run_times": {"this_property": ["The learned potential PET-MAD, relaxations and nudged elastic bands for a vacancy's hops, then single points of the smaller cell in PET-OMat (71 atoms, at least 2 paths, minima and saddles relaxed again with 287 atoms): 1.9 h on 16 vCPUs (Intel Xeon).", "The learned potential PET-MAD, finite-difference Hessian to precondition DFT's steps, 2 runs (71 atoms): 69 to 73 s each on 4 vCPUs (AMD EPYC).", "r²SCAN+rVV10 single point, 2 runs (71 atoms, 1 k-point, spin-polarised, charged cell): 13 to 17 s each on 16 vCPUs (AMD EPYC).", "r²SCAN+rVV10 single point, 3 runs (71 atoms, 1 k-point, spin-polarised, charged cell): 13 to 15 s each on 16 vCPUs (AMD EPYC), summing to 41 s.", "Together these used 30 vCPU-hours."]}}